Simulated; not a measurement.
{"title": "the dangling bond of (*Si)₂(*SiH)Si• taking F from FNO, on Si(100)-(2×1), with one H on each dimer atom", "sort": "a dangling bond's halogenation", "process": "chemical etching, by neutral molecules or atoms in a vacuum, with no ions, light or solvent", "equation": "(*Si)₂(*SiH)Si• + FNO(g) → (*Si)₂(*SiH)SiF + NO(g)", "notation": "A star marks an atom that is bound to the rest of the solid, a dot a dangling bond, and (g) one molecule or atom in the gas.", "surface": "Si(100)-(2×1), with one H on each dimer atom. On the reacting Si atom, H was taken off, which leaves a dangling bond.", "molecules": ["FNO, nitrosyl fluoride"], "series": [{"series": "A dangling bond takes a halogen from a molecule (the surface: Si(100)-(2×1), with one H on each dimer atom; the site: 1; the atom's end groups: none; the atom's bonds to the solid: 3)", "what_changes": "the etchant", "here": "FNO"}, {"series": "A dangling bond takes a halogen from a molecule (the etchant: FNO; the atom's end groups: none; the atom's bonds to the solid: 3)", "what_changes": "the surface and its site", "here": "Si(100)-(2×1), with one H on each dimer atom; site 1; (*Si)₂(*SiH)Si"}], "method": {"slab": "The slab was cut from the bulk crystal, with 7 atomic layers and an H-capped back. The lowest 2 layers and their H are held. For this record DFT relaxed all but the 32 held atoms of the slab's 79 (Si₅₆H₂₃), in a periodic cell of 10.87 by 10.87 Å at 90° (1.18 nm²) that is 25 Å high. The cell's sides and the held atoms' places were set beforehand, with our DFT code, another plane-wave PAW code.", "dft": "Plane-wave PAW DFT in VASP 6.6.1, with a cutoff of 500 eV, a 2×2 mesh of k-points shifted from Γ by 0.5 and 0.5 of a step, Gaussian smearing of 0.01 eV and a dipole correction. Each gas is one molecule in a box, at the same cutoff. The PAW datasets are VASP's F_GW_new, H_GW, N_GW_new, O_GW_new and Si, whose projectors are applied in real space on slabs. Structures were converged on r²SCAN+rVV10's own forces, to 0.03 eV/Å unless a doubt says otherwise, by our optimiser, in which a learned potential only chooses the next point. Each energy is then a single point from a fresh start, with its total moment held at a whole number. Where a closed shell on a slab had orbitals that polarise easily, or a narrow gap, a start with opposed moments was tried too, and a triplet if that won, if the gap was narrow or, in r²SCAN+rVV10, if one atom had filled and empty levels close together. A molecule with a small gap was tried at other total moments. Other methods began from r²SCAN+rVV10's moments, and on a slab kept an open shell's total. The lowest state is given, and that search can miss a lower one. The values in HSE06-D3(BJ), rev-vdW-DF2 and RPBE are such single points on r²SCAN+rVV10's structures, and not those methods' own minima or saddles. RPBE has no dispersion term, so can put a state that dispersion binds, as it does a large adsorbed molecule, far too high. Short launches in RPBE start each run, seed its spins, and print the charges of r²SCAN+rVV10's orbitals, which they then hold still. Their energies and forces, of which VASP can warn, aren't used. HSE06's exact exchange is on VASP's coarser grid (PRECFOCK = Fast), which by an estimate puts about 1% of such cases off by 0.02 to 0.05 eV, or over 10% of a small value.", "search": "Paths were searched with the potential PET-MAD (PET-MAD-S 1.6, learned from r²SCAN without spin), with D3(BJ) added. From 1 choice of reacting atoms it relaxed 80 poses with the bonds half made, tried to climb from 16 of them to saddles, and drove the bonds from 10 other starts, and found 10 paths, repeats included. One of the lowest paths was then tried in DFT. A lower path, or another reaction altogether, may exist. Any barrier between the gas and the path's start wasn't searched for in DFT. Beside those counts, a second search from 40 new starts, with another learned potential, offered DFT no further path. The lowest product was also sought by a second search, from new starts.", "clusters": "A value “on a cluster” is the slab's in HSE06-D3(BJ), plus the named method's less HSE06-D3(BJ)'s on H13FNOSi9, which is cut from each structure around the reacting atoms, with H on its 12 cut bonds. A gas is its own cluster. Those runs are PySCF's, all-electron and scalar-relativistic (X2C), with density fitting and no counterpoise correction. The functionals are in x2c-TZVPPall with added diffuse functions, and the VV10 and rVV10 terms are evaluated on densities that were converged without them. Whatever the cluster leaves out, such as most of a molecule's binding by dispersion, stays the hybrid's. As a test of the cut, the change from r²SCAN+rVV10 to HSE06-D3(BJ) in the reaction energy differs by 0.05 eV between cluster and slab, or 2% of that value. In six steps of deposition, ωB97M-V's values on a cluster lay a mean 0.07 eV (6%) from its values on the whole slab in our DFT code, mostly binding more, and 0.19 eV (25%) for one adsorption.", "zero_point_terms": "They are harmonic, from the vibrations of 8 atoms at and around the reacting bonds, with all the others held. DFT's are from central differences of 0.03 Å, which soften the turning of an X–H, so that a free H₂'s or HF's reads up to about 200i cm⁻¹. "}, "known_errors": ["For five abstractions of H from silanes and germane by H or Br atoms in the gas, whose measured activation energies are 0.03 to 0.22 eV, r²SCAN+rVV10 and HSE06-D3(BJ) gave no barrier, and CCSD(T) on r²SCAN+rVV10's paths was 67% too low, so all missed our mark. These checks, and any counts of repeated searches, are from calculations in our DFT code, another code. The quickest 26 of 28 steps that were searched afresh in both codes had the same sort of outcome, though in one a search found only a part of the path. Their r²SCAN+rVV10 barriers and other energies differed by a mean 0.018 eV (under 2%), and by at most 0.05 eV but for two reaction energies (0.13 and 0.28 eV), whose searches probably found different products. The other 2 weren't compared.", "In a random 44 steps with a whole barrier, a harder search from another seed moved that by a mean 0.04 eV (3%), and lowered no highest saddle by over 0.05 eV, but in two it found only a barrier 0.3 or 0.5 eV (5 or 48%) higher. Of eight with a partial or stray path, it lowered one by 1.05 eV (75% of those barriers' mean). Of 11 with no barrier, it gave a saddle in one. ", "Energies are electronic ones, extrapolated to no smearing, with no zero-point, thermal or entropy terms and no spin–orbit coupling. They hold for this slab and coverage, and the slab's size wasn't varied for this case."], "doubts": ["Semilocal DFT spreads an unpaired electron too widely, which usually lowers a radical's barriers, and can remove them.", "This is the flat monohydride, whereas a wafer that was last cleaned in HF is rougher and richer in H.", "Some of these results are doubtful; see the notes after them."], "reacting_bonds": {"mechanism_searched": "The reacting Si atom takes F from the molecule, whose rest leaves as a radical.", "site_and_mechanism": "directly", "bonds_to_form": ["Si49–F80"], "bonds_to_break": ["F80–N81"]}, "outcome": "No barrier was found along this path. DFT followed it downhill to the reacted state. It starts 0.14 eV below the reactants apart, with the gas's nearest atom 2.9 Å from one of the surface's. The step's largest rise is from the path's end to the products apart.", "values": [{"quantity": "barrier from the path's start to its end", "definition": "No saddle was found, in r²SCAN+rVV10. The other methods didn't test that.", "eV": {"r²SCAN+rVV10": 0.0}}, {"quantity": "largest rise, with further reactions", "definition": "Each method's own largest rise from one state to a later one, between the reactants and the products, among the states that it calculated. In r²SCAN+rVV10 it's from the path's end to the products apart. It isn't that of the equation as written, since other bonds have changed too (in the path's end, Si49–N81 and Si52–N81 formed, and Si49–Si52 parted).", "eV": {"r²SCAN+rVV10": 1.65, "HSE06-D3(BJ)": 1.46, "rev-vdW-DF2": 1.58, "RPBE": 0.89, "ωB97M-V on a cluster": 1.5}, "agreement": "The slab's 3 methods with dispersion span 0.19 eV, or 12% of r²SCAN+rVV10's value.", "zero_point_term_to_add_eV": {"r²SCAN+rVV10": -0.08}}, {"quantity": "reaction energy", "definition": "The energy of the products apart less that of the reactants apart. It's negative where the step releases energy. The surface after was relaxed from this path's end, and may not be in its lowest form.", "eV": {"r²SCAN+rVV10": -2.89, "HSE06-D3(BJ)": -3.0, "rev-vdW-DF2": -2.6, "RPBE": -2.53, "ωB97M-V on a cluster": -3.26}, "agreement": "The slab's 3 methods with dispersion agree on the sign, and span 0.40 eV, or 14% of r²SCAN+rVV10's value. RPBE, without dispersion, has the same sign as r²SCAN+rVV10.", "zero_point_term_to_add_eV": {"r²SCAN+rVV10": -0.01}}, {"quantity": "reaction energy before anything leaves, with further reactions", "definition": "The energy of the path's end less that of the reactants apart. It isn't that of the equation as written, since other bonds have changed too (in the path's end, Si49–N81 and Si52–N81 formed, and Si49–Si52 parted).", "eV": {"r²SCAN+rVV10": -4.54, "HSE06-D3(BJ)": -4.46, "rev-vdW-DF2": -4.18, "RPBE": -3.42, "ωB97M-V on a cluster": -4.76}, "agreement": "The slab's 3 methods with dispersion agree on the sign, and span 0.36 eV, or 8% of r²SCAN+rVV10's value. RPBE, without dispersion, has the same sign as r²SCAN+rVV10.", "zero_point_term_to_add_eV": {"r²SCAN+rVV10": 0.08}}, {"quantity": "desorption energy of what leaves, with further reactions", "definition": "The energy of the products apart less that of the path's end. It includes the surface's relaxation afterwards, and no barrier to it was searched for. It isn't that of the equation as written, since other bonds have changed too (in the path's end, Si49–N81 and Si52–N81 formed, and Si49–Si52 parted).", "eV": {"r²SCAN+rVV10": 1.65, "HSE06-D3(BJ)": 1.46, "rev-vdW-DF2": 1.58, "RPBE": 0.89, "ωB97M-V on a cluster": 1.5}, "agreement": "The slab's 3 methods with dispersion agree on the sign, and span 0.19 eV, or 12% of r²SCAN+rVV10's value. RPBE, without dispersion, has the same sign as r²SCAN+rVV10.", "zero_point_term_to_add_eV": {"r²SCAN+rVV10": -0.08}}], "notes": ["A separate search over sites and conformers found no product of this equation alone that lies more than 0.05 eV below this path's."], "states": {"about": "All of these are r²SCAN+rVV10's, unless a key names another method. An atom's number is its place in the cell, and a bonded neighbour is any atom within about 1.3 times the sum of the covalent radii, which at a saddle can be a mere contact. Energies count from the surface before the step, with any arriving gas far away. Stiff vibrations are the harmonic ones above 1300 cm⁻¹, of the atoms around the reacting bonds alone. An atom's moment is that within its Voronoi cell. A slab's gap and edges are those of the whole thin slab at its k-points, surface states and underside included, so they aren't the material's own. Those points omit Γ, so they can overstate even the slab's gap, and serve only to compare states. Where a molecule has no bound empty level, its LUMO is a state of its box. The dipole is the whole cell's, and is positive where its positive end is on top. Bader's charges are left out where their basins were doubtful, and on a slab with covalent bonds between like atoms, where their signs can mislead. Hirshfeld's are on another scale, and are usually several times smaller. ", "in_order": [{"state": "the surface before the step", "is": "a minimum", "stiff_vibrations_per_cm": [2159], "bonded_neighbours_Å": {"Si49": "Si41 2.34, Si48 2.34, Si52 2.40"}, "hirshfeld_charges_e": {"Si49": 0.02}, "moments_muB": {"cell": 1.0, "Si49": 0.67}, "gap_eV": {"r²SCAN+rVV10": 1.13, "HSE06-D3(BJ)": 1.48}, "band_edges_from_the_vacuum_eV": {"r²SCAN+rVV10": {"highest_filled": -5.11, "lowest_empty": -3.98}, "HSE06-D3(BJ)": {"highest_filled": -5.3, "lowest_empty": -3.83}}, "dipole_e_Å": 0.03}, {"state": "the arriving gas", "is": "a molecule of NOF", "lengths_Å": {"F80–N81": 1.54}, "stiff_vibrations_per_cm": [1976], "bonded_neighbours_Å": {"F80": "N81 1.54", "N81": "O82 1.13, F80 1.54"}, "hirshfeld_charges_e": {"F80": -0.21, "N81": 0.19}, "homo_lumo_gap_eV": {"r²SCAN+rVV10": 4.02, "HSE06-D3(BJ)": 5.59}}, {"state": "the path's start", "is": "no minimum, but the point from which DFT's free relaxation began, as the potential's search placed it", "energy_eV": -0.14, "lengths_Å": {"Si49–F80": 3.69, "F80–N81": 1.55}}, {"state": "the path's end", "is": "a minimum", "energy_eV": -4.54, "lengths_Å": {"Si49–F80": 1.6, "F80–N81": 2.71}, "stiff_vibrations_per_cm": [2191], "bonded_neighbours_Å": {"Si49": "F80 1.60, N81 1.79, Si48 2.34, Si41 2.34", "F80": "Si49 1.60", "N81": "O82 1.32, Si49 1.79, Si52 1.80"}, "hirshfeld_charges_e": {"Si49": 0.28, "F80": -0.19, "N81": -0.13}, "moments_muB": {"cell": 1.0, "O82": 0.51, "N81": 0.36}, "gap_eV": {"r²SCAN+rVV10": 1.31, "HSE06-D3(BJ)": 1.97}, "dipole_e_Å": -0.27, "other_bonds_since_the_reactants": "Si49–N81 and Si52–N81 formed, and Si49–Si52 parted"}, {"state": "the surface after the step", "is": "a minimum", "lengths_Å": {"Si49–F80": 1.62}, "stiff_vibrations_per_cm": [2158], "bonded_neighbours_Å": {"Si49": "F80 1.62, Si41 2.35, Si48 2.36, Si52 2.41", "F80": "Si49 1.62"}, "hirshfeld_charges_e": {"Si49": 0.18, "F80": -0.2}, "gap_eV": {"r²SCAN+rVV10": 1.66, "HSE06-D3(BJ)": 2.09}, "band_edges_from_the_vacuum_eV": {"r²SCAN+rVV10": {"highest_filled": -5.44, "lowest_empty": -3.79}, "HSE06-D3(BJ)": {"highest_filled": -5.7, "lowest_empty": -3.61}}, "dipole_e_Å": -0.09}, {"state": "the leaving gas", "is": "a molecule of NO", "stiff_vibrations_per_cm": [1987], "bonded_neighbours_Å": {"N81": "O82 1.15"}, "hirshfeld_charges_e": {"N81": 0.02}, "moments_muB": {"molecule": 1.0, "N81": 0.67, "O82": 0.33}, "homo_lumo_gap_eV": {"r²SCAN+rVV10": 0.99, "HSE06-D3(BJ)": 2.81}}]}, "structures": {"about": "Positions in Å of the reacting groups and the atoms that hold them, with the vacuum along +z. The minima and saddles are r²SCAN+rVV10's. The slab is periodic in its plane, so two bonded atoms may be printed a cell apart.", "the path's start": "Si41 4.15 6.72 13.73; Si48 1.42 4.00 13.72; Si49 3.23 4.91 14.89; Si52 4.93 3.21 14.93; F80 3.72 5.82 18.43; N81 5.06 5.26 17.92; O82 5.60 4.72 18.75", "the path's end": "Si41 4.17 6.75 13.71; Si48 1.37 4.02 13.71; Si49 2.92 5.23 14.97; Si52 5.26 2.91 15.02; F80 2.23 5.99 16.20; N81 3.93 3.94 15.69; O82 3.24 3.27 16.59"}, "notes_on_the_results": {"doubts": ["By the path's end, Si49–N81 and Si52–N81 formed, and Si49–Si52 parted too. The equation doesn't show that, and the energies include it."]}, "run_times": ["search for the step's paths with the learned potential PET-MAD and D3(BJ) (82 atoms): 722 s on 16 vCPUs (AMD EPYC).", "starts for a second search with the learned potential PET-MAD and D3(BJ) (82 atoms): 300 s on 8 vCPUs (AMD EPYC).", "searches for saddles and their ends with a learned potential, and not DFT (82 atoms): 61 s on one shared H100.", "search for the lowest product with the learned potential PET-MAD and D3(BJ) (82 atoms): 120 s on 16 vCPUs (AMD EPYC).", "first guesses at the step's saddles with the learned potential PET-MAD and D3(BJ) (82 atoms): 288 s on 16 vCPUs (AMD EPYC).", "relaxations with a learned potential, and not DFT (80 atoms): 14 s on one shared H100.", "checks of the proposed structures with the learned potential PET-MAD and D3(BJ) (82 atoms): 35 s on 8 vCPUs (AMD EPYC).", "single points of a molecule or a capped cluster in HSE06-D3(BJ), ωB97M-V, r²SCAN+rVV10, in a triple-zeta basis, in PySCF, 3 runs (2 to 22 atoms): 17 to 496 s each on 8 vCPUs (AMD EPYC).", "single points of a molecule or a capped cluster in HSE06-D3(BJ), ωB97M-V, r²SCAN+rVV10, in a triple-zeta basis, in PySCF, 2 runs (23 to 25 atoms): 177 to 751 s each on 16 vCPUs (AMD EPYC)."]}